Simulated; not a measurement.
{"formula": "Rb5Np2Cl12", "space_group": "P-1", "property": "electric field gradients and quadrupole couplings", "method": {"name": "r²SCAN+U (U = 1 eV on Np)", "program": "dft", "known_error": "In our tests on 74 crystals, none a known magnet or with a U, 83 quadrupole couplings lay typically 10% from the measured ones, but small ones can be far off, and in four salts with nearly degenerate d orbitals Fe's Mössbauer splittings were mostly 1.6 to 3 times too large."}, "notes": ["The gradients are for atoms at rest. Vzz is the tensor's principal value of largest size. A coupling is the size of eQVzz/h, for the isotope's tabulated quadrupole moment Q (Stone, IAEA, INDC(NDS)-0833, 2021). A site's number counts its element's sites in the structure's order.", "Spin–orbit coupling is left out, which can move the gradients at and beside Np. In our tests it moved some heavy elements' by next to nothing, and Bi's in Bi₂Se₃ by over half.", "The gradients are those of the magnetic state, whose order, uneven filling of the orbitals or slight distortion can give a site a gradient or an asymmetry that the structure's symmetry forbids. Where it makes a site's atoms differ, the largest is given. An NQR line leaves out the hyperfine field of that order, which would split it.", "The remaining notes are on the crystal's structure and ground state.", "The ground state's moments on neptunium are the spins alone, without the orbital moments that spin–orbit coupling brings. The real moments on neptunium, and their order, may be quite different, or they may vanish.", "r²SCAN+U can choose the wrong magnetic order, or give one to a crystal that really has none."], "caution": "Some of these results are doubtful; see the notes after them.", "values": {"sites": {"Rb1": {"Vzz_1e21_V_per_m2": -5.85, "asymmetry": 0.57, "isotope": "87Rb", "quadrupole_coupling_size_MHz": 18.9, "highest_NQR_line_MHz": 9.96}, "Rb2": {"Vzz_1e21_V_per_m2": -5.59, "asymmetry": 0.37, "isotope": "87Rb", "quadrupole_coupling_size_MHz": 18.0, "highest_NQR_line_MHz": 9.21}, "Rb3": {"Vzz_1e21_V_per_m2": 3.66, "asymmetry": 0.98, "isotope": "87Rb", "quadrupole_coupling_size_MHz": 11.8, "highest_NQR_line_MHz": 6.79}, "Np": {"Vzz_1e21_V_per_m2": null}, "Cl1": {"Vzz_1e21_V_per_m2": 5.18, "asymmetry": 0.49, "Vzz_axis": "towards a neighbouring Np", "isotope": "35Cl", "quadrupole_coupling_size_MHz": 10.2, "highest_NQR_line_MHz": 5.32}, "Cl2": {"Vzz_1e21_V_per_m2": 5.1, "asymmetry": 0.42, "Vzz_axis": "towards a neighbouring Np", "isotope": "35Cl", "quadrupole_coupling_size_MHz": 10.1, "highest_NQR_line_MHz": 5.18}, "Cl3": {"Vzz_1e21_V_per_m2": 5.59, "asymmetry": 0.5, "Vzz_axis": "towards a neighbouring Np", "isotope": "35Cl", "quadrupole_coupling_size_MHz": 11.1, "highest_NQR_line_MHz": 5.75}, "Cl4": {"Vzz_1e21_V_per_m2": 4.86, "asymmetry": 0.47, "Vzz_axis": "towards a neighbouring Np", "isotope": "35Cl", "quadrupole_coupling_size_MHz": 9.61, "highest_NQR_line_MHz": 4.98}, "Cl5": {"Vzz_1e21_V_per_m2": 4.6, "asymmetry": 0.73, "Vzz_axis": "at 21° to its shortest bond (to Np)", "isotope": "35Cl", "quadrupole_coupling_size_MHz": 9.1, "highest_NQR_line_MHz": 4.94}, "Cl6": {"Vzz_1e21_V_per_m2": 5.72, "asymmetry": 0.38, "Vzz_axis": "along c", "isotope": "35Cl", "quadrupole_coupling_size_MHz": 11.3, "highest_NQR_line_MHz": 5.78}}}, "structure": {"cell": {"a": 8.151, "b": 8.843, "c": 9.996, "alpha": 63.9, "beta": 86.47, "gamma": 74.85}, "sites": [["Rb", "1a", 0, 0, 0], ["Rb", "2i", 0.0214, 0.7182, 0.5653], ["Rb", "2i", 0.4959, 0.502, 0.7531], ["Np", "2i", 0.4924, 0.007, 0.2439], ["Cl", "2i", 0.2508, 0.3006, 0.1937], ["Cl", "2i", 0.2562, 0.8229, 0.2817], ["Cl", "2i", 0.3051, 0.3313, 0.5687], ["Cl", "2i", 0.3162, 0.7682, 0.9111], ["Cl", "2i", 0.3301, 0.9339, 0.5466], ["Cl", "2i", 0.3356, 0.1576, 0.9348]], "relaxed_in": "r²SCAN+U (U = 1 eV on Np)", "starting_structure": "a calculated one from the Alexandria database"}, "ground_state": {"method": "r²SCAN+U", "program": "dft", "energy_above_hull_meV_per_atom": 66, "magnetic_order": "ferromagnetic", "kind_of_order_is_decided_in_this_method": false}, "notes_on_the_results": {"notes": ["In 10²¹ V/m², Vzz comes out as −21.2 (asymmetry 0.86) at Np. That isn't given as a value, since the f shell may be partly filled, and this calculation can't be relied on for which of its orbitals are filled.", "By Löwdin's projections, Cl1's p orbital along the axis of Vzz holds 1.77 electrons, and the two across it 1.88 each on average; Cl3's p orbital along the axis of Vzz holds 1.80 electrons, and the two across it 1.91 each on average; Cl6's p orbital along the axis of Vzz holds 1.75 electrons, and the two across it 1.87 each on average. These counts move charge from anions to cations, so they compare only between sites with like neighbours, and to about 0.03 electron. In our tests an imbalance of under 0.2 electron followed the gradient poorly.", "At Rb1, Rb2 and Rb3, a coarser mesh of k-points may change the gradient by up to a quarter, or by 0.04 × 10²¹ V/m² where it is small.", "Where the asymmetry is near 1, Vzz's sign and axis say little.", "The remaining notes are on the crystal's structure and ground state.", "The crystal's relaxation moved far from the starting structure.", "The crystal's relaxation began in space group C2/m with 19 atoms in the primitive cell, and didn't keep that symmetry.", "The magnetic order is undecided, since the lowest states are too close to rank with confidence.", "The electrons with a U may settle in several states, and this is the lowest that a search found in this cell. An order of f orbitals can distort a crystal far more here than it really does.", "The crystal comes out as a metal with its U, which suits insulators: a U favours moments, and an order of charges or orbitals that would open a gap can be missed."]}, "run_times": {"this_property": ["r²SCAN+U single point with electric field gradients, 2 runs (19 atoms, spin-polarised): 3.0 min (150 k-points) and 7.2 min (336 k-points) on 16 vCPUs (Intel Xeon).", "r²SCAN+U single point (19 atoms, 180 k-points, spin-polarised): 12 min on 16 vCPUs (Intel Xeon).", "Together these used 5.9 vCPU-hours."]}}